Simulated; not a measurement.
{"formula": "Ca2InNbO6", "space_group": "P2_1/c", "property": "relaxed structure and ground state", "method": {"name": "PBE0", "program": "dft", "in_general": "The crystal is relaxed with density functional theory in a plane-wave PAW code, using PBE0, a hybrid functional with a quarter of exact exchange, with spin. DFT starts from a learned potential's guess (PET-MAD or PET-OMat) where that lies near the starting structure, and from the starting structure too where the guess goes far. A few collinear magnetic orders are tried wherever a moment survives, and the relaxation keeps the starting symmetry unless such an order lowers it. All this is at 0 K, for perfectly ordered crystals, without zero-point energy, spin–orbit coupling, a Hubbard U or long-range dispersion forces. Here r²SCAN relaxes each crystal first and searches its magnetic orders. PBE0 then relaxes it again on a coarser k-mesh, and its energy is corrected to the usual mesh by the change that r²SCAN shows between the two. In HSE06, where we tested it, that leaves an error of about 2 meV per atom in an insulator, and up to 20 in a metal. Where both functionals give a crystal no moments and a gap of over 0.15 eV, and r²SCAN shows that the coarser mesh displaces its structure, that is corrected in the same way."}, "structure": {"cell": {"a": 5.51, "b": 5.708, "c": 9.65, "beta": 124.94}, "sites": [["Ca", "4e", 0.2612, -0.0532, 0.7473], ["In", "2a", 0, 0, 0], ["Nb", "2d", 0.5, 0, 0.5], ["O", "4e", 0.1577, -0.0398, 0.2616], ["O", "4e", 0.2602, 0.1903, 0.5504], ["O", "4e", 0.3724, 0.7138, 0.5588]], "relaxed_in": "PBE0", "starting_structure": "a measured one from the Crystallography Open Database", "before_relaxation": {"space_group": "P2_1/c", "cell": {"a": 5.528, "b": 5.711, "c": 9.666, "beta": 124.89}, "sites": [["Ca", "4e", 0.25, 0, 0.75], ["In", "2a", 0, 0, 0], ["Nb", "2d", 0.5, 0, 0.5], ["O", "4e", 0.1573, 0, 0.2613], ["O", "4e", 0.2613, 0.1867, 0.552], ["O", "4e", 0.3653, 0.7093, 0.552]]}}, "values": {"volume_Å3_per_atom": 12.44, "density_g_per_cm3": 5.12, "formation_energy_eV_per_atom": -2.729, "band_gap_eV": 5.9, "least_direct_gap_eV": 6.13, "magnetic_order": "none"}, "measured": ["The calculation began from the structure of COD 1533610 (Journal of Solid State Chemistry 177 979 2004)."], "notes_on_the_results": {"notes": ["Relaxed Ca₂InNbO₆: space group P2_1/c, 20 atoms in the primitive cell, 12.44 Å³ per atom, 5.12 g/cm³", "Neighbours: Ca has 8 O at 2.32 to 2.85 Å [1 more O at 3.29 Å]. In has 6 O (2 at 2.15, 2 at 2.16 and 2 at 2.17 Å) [InO₆ octahedron]. Nb has 6 O (2 at 1.97, 2 at 1.98 and 2 at 1.99 Å) [NbO₆ octahedron]. O1 has 1 Nb at 1.98 Å, 1 In at 2.16 Å and 2 Ca at 2.32 and 2.41 Å. O2 has 1 Nb at 1.97 Å, 1 In at 2.15 Å and 3 Ca (1 at 2.35, 1 at 2.65 and 1 at 2.77 Å). O3 has 1 Nb at 1.99 Å, 1 In at 2.17 Å and 3 Ca (1 at 2.36, 1 at 2.59 and 1 at 2.85 Å). The shortest Ca–In distance is 3.21 Å, Ca–Nb 3.24 Å, Ca–Ca 3.86 Å and In–Nb 3.96 Å.", "DFT ends in this structure both from the starting structure and from a learned potential's guess.", "Formation energy: −2.729 eV per atom, from fcc Ca (space group Fm-3m), tetragonal In (space group I4/mmm), bcc Nb (space group Im-3m) and O₂ molecules.", "Magnetism: no moments.", "r²SCAN had relaxed the crystal to 12.49 Å³ per atom.", "Band gap (PBE0): 5.90 eV, indirect, from the zone-boundary point k = (0.5, 0, −1) to Γ. The least direct gap is 6.13 eV, at a point near k = (0.06, 0, 0.02). On this structure r²SCAN's gap is 4.11 eV, from a point near k = (0.26, 0.32, −0.15) to Γ, and its least direct gap is 4.32 eV. Here k is in the reciprocal axes of the conventional cell."]}, "run_times": {"this_calculation": ["The learned potential PET-MAD, first guess at the structure, which DFT may not use (20 atoms): 15 s on 4 vCPUs (AMD EPYC).", "r²SCAN single point, 3 runs (20 atoms): from 11 s (18 k-points) to 80 s (36 k-points, spin-polarised) on 4 vCPUs (Intel Xeon), summing to 2.7 min.", "r²SCAN single point, 2 runs (20 atoms, 150 k-points): 5 to 11 s each on 16 vCPUs.", "r²SCAN relaxation (20 atoms, 36 k-points, 5 steps): 25 s on 16 vCPUs (Intel Xeon).", "r²SCAN relaxation (20 atoms, 24 k-points, 7 steps): 1.7 min on 4 vCPUs (Intel Xeon).", "PBE0 relaxation (20 atoms, 18 k-points, 5 steps): 3.4 min on 16 vCPUs (Intel Xeon).", "r²SCAN single point with band energies (20 atoms, 36 k-points, bands at 92 k-points): 8 s on 16 vCPUs (AMD EPYC).", "r²SCAN single point with band energies, 2 runs (20 atoms, 36 k-points, bands at 27 k-points): 24 to 29 s each on 4 vCPUs (Intel Xeon).", "PBE0 single point with band energies (20 atoms, 24 k-points, bands at 6 k-points): 59 s on 16 vCPUs (AMD EPYC).", "Together these used 1.7 vCPU-hours."]}}